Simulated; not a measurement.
{"formula": "Co2RuZnC", "space_group": "P4/mmm", "property": "band gap", "method": {"name": "HSE06, without phonons or spin–orbit coupling", "program": "dft", "known_error": "In our tests HSE06 closed several narrow gaps, of up to 0.3 eV, and an optical one of 0.75 eV. A zero can also be false where the real crystal has a lower symmetry."}, "notes": ["The remaining notes are on the crystal's structure and ground state.", "r²SCAN puts the magnetic metals Cr, Fe and Co too low in energy beside many of their compounds, so one that has been made can seem unstable, most of all where that element is among its competing phases.", "r²SCAN can give a metal moments that are too large, or that the real one lacks, and can choose the wrong order."], "structure": {"cell": {"a": 3.764, "c": 3.969}, "sites": [["Co", "2e", 0, 0.5, 0.5], ["Ru", "1a", 0, 0, 0], ["Zn", "1c", 0.5, 0.5, 0], ["C", "1b", 0, 0, 0.5]], "relaxed_in": "r²SCAN", "starting_structure": "a calculated one from the Alexandria database"}, "values": {"band_gap_eV": 0.0}, "ground_state": {"method": "r²SCAN", "program": "dft", "energy_above_hull_meV_per_atom": 148, "band_gap_eV": 0.0, "magnetic_order": "antiferromagnetic"}, "run_times": {"this_property": ["HSE06 single point with band energies (10 atoms, 128 k-points, bands at 10 k-points, spin-polarised): 6.3 min on 16 vCPUs (AMD EPYC).", "HSE06 single point (10 atoms, 128 k-points, spin-polarised): 86 s on 16 vCPUs (AMD EPYC).", "Together these used 2.1 vCPU-hours."]}}